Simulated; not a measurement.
{"series": "on hydroxylated α-Al₂O₃(0001), with 15.3 bridging OH per nm²: a precursor of Al binds at O–H and loses Cl as HCl", "what_changes": "the rest of the precursor", "about": "These values are gathered from the members' own records, and the series may have further members that aren't given here. A pair of members is compared in the methods that have both. The methods disagree on it if two put it in opposite orders, each by more than any stated margin, and it's otherwise too close to tell if one is within that margin. Signs are counted likewise. A percentage is null where the mean size is within the margin. Agreement between methods doesn't show that they're right.", "quantities": [{"quantity": "the largest rise on the whole way from the reactants to the products, any desorption included, in eV", "methods_and_checks": ["Plane-wave PAW DFT on slabs in VASP 6.6.1, with no zero-point terms. A learned potential proposed the structures, r²SCAN+rVV10 converged them, and any other method is a single point on those. This sort of step missed our check against measurements. Against 4 measured apparent activation energies, of silanes with silica's OH and of water with Al–CH₃, with zero-point terms added, r²SCAN+rVV10 was off by 0.27 eV on average (31% of their mean size), and too low in 2. On the same structures the error was 0.26 eV (30%) in HSE06-D3(BJ), 0.28 eV (33%) in rev-vdW-DF2, 0.48 eV (56%) in RPBE. Of 5 differences over 0.3 eV between those cases, r²SCAN+rVV10 had the right sign in 3, and was off by 0.45 eV (55%) on average. One reference was measured in supercritical CO₂, and one is our slope through two measured rates. No barrier of a metal precursor, or on a nitride, was checked. As a rough test of energies, one molecule's ligand exchanges in r²SCAN+rVV10 released this share of a whole cycle's measured heat, which includes the film's condensation: 72% for Al₂O₃. These checks, and any counts of repeated searches, are from calculations in our DFT code, another code. On our DFT code's structures for 81 cases, VASP's barriers and energies differed from that code's by a mean 0.016 eV in r²SCAN+rVV10 (1.4% of their mean size), by 0.009 eV or less in HSE06-D3(BJ) and RPBE (under 1%), and by 0.031 eV in rev-vdW-DF2 (3%). In the 38 quickest of 64 cases that were repeated whole, r²SCAN+rVV10's values differed by a median 0.013 eV (1%). But three of those searches ended with another path or site, and had values up to fourfold, or 1.5 eV, apart. RPBE has no dispersion term, so can put a state that dispersion binds, as it does a large adsorbed molecule, far too high. The methods' agreement is therefore also counted without it."], "members": [{"member": "AlMe₂Cl monomer", "note": "Its own record lists a doubt.", "r²SCAN+rVV10": 1.69, "HSE06-D3(BJ)": 1.67, "rev-vdW-DF2": 1.55, "RPBE": 1.32}, {"member": "Al₂Cl₆", "note": "Its own record lists a doubt. Its path starts with a bond already parted, so its barrier may be only a later part's. Its largest rise ends at a product far above its lowest.", "r²SCAN+rVV10": 1.28, "HSE06-D3(BJ)": 1.28, "rev-vdW-DF2": 1.18, "RPBE": 1.06}], "agreement": {"margin": 0.03, "all methods but RPBE": {"on_each_member's_sign": {"agree": 2, "disagree": 0}, "on_each_pair's_order": {"agree": 1, "disagree": 0}}, "all methods": {"on_each_member's_sign": {"agree": 2, "disagree": 0}, "on_each_pair's_order": {"agree": 1, "disagree": 0}}, "HSE06-D3(BJ) against r²SCAN+rVV10": {"on_each_member's_sign": {"agree": 2, "disagree": 0}, "on_each_pair's_order": {"agree": 1, "disagree": 0}, "mean_difference": -0.01, "mean_absolute_difference_as_percent_of_the_mean_size": 0.7, "mean_absolute_difference_in_changes_between_members_as_percent_of_their_mean_size": 4.9}, "rev-vdW-DF2 against r²SCAN+rVV10": {"on_each_member's_sign": {"agree": 2, "disagree": 0}, "on_each_pair's_order": {"agree": 1, "disagree": 0}, "mean_difference": -0.12, "mean_absolute_difference_as_percent_of_the_mean_size": 8.1, "mean_absolute_difference_in_changes_between_members_as_percent_of_their_mean_size": 9.8}, "RPBE against r²SCAN+rVV10": {"on_each_member's_sign": {"agree": 2, "disagree": 0}, "on_each_pair's_order": {"agree": 1, "disagree": 0}, "mean_difference": -0.295, "mean_absolute_difference_as_percent_of_the_mean_size": 19.9, "mean_absolute_difference_in_changes_between_members_as_percent_of_their_mean_size": 36.6}}}, {"quantity": "the adsorption energy, in eV", "methods_and_checks": ["Plane-wave PAW DFT on slabs in VASP 6.6.1, with no zero-point terms. A learned potential proposed the structures, r²SCAN+rVV10 converged them, and any other method is a single point on those. This sort of step missed our check against measurements. Against 4 measured apparent activation energies, of silanes with silica's OH and of water with Al–CH₃, with zero-point terms added, r²SCAN+rVV10 was off by 0.27 eV on average (31% of their mean size), and too low in 2. On the same structures the error was 0.26 eV (30%) in HSE06-D3(BJ), 0.28 eV (33%) in rev-vdW-DF2, 0.48 eV (56%) in RPBE. Of 5 differences over 0.3 eV between those cases, r²SCAN+rVV10 had the right sign in 3, and was off by 0.45 eV (55%) on average. One reference was measured in supercritical CO₂, and one is our slope through two measured rates. No barrier of a metal precursor, or on a nitride, was checked. As a rough test of energies, one molecule's ligand exchanges in r²SCAN+rVV10 released this share of a whole cycle's measured heat, which includes the film's condensation: 72% for Al₂O₃. These checks, and any counts of repeated searches, are from calculations in our DFT code, another code. On our DFT code's structures for 81 cases, VASP's barriers and energies differed from that code's by a mean 0.016 eV in r²SCAN+rVV10 (1.4% of their mean size), by 0.009 eV or less in HSE06-D3(BJ) and RPBE (under 1%), and by 0.031 eV in rev-vdW-DF2 (3%). In the 38 quickest of 64 cases that were repeated whole, r²SCAN+rVV10's values differed by a median 0.013 eV (1%). But three of those searches ended with another path or site, and had values up to fourfold, or 1.5 eV, apart. RPBE has no dispersion term, so can put a state that dispersion binds, as it does a large adsorbed molecule, far too high. The methods' agreement is therefore also counted without it."], "members": [{"member": "AlMe₂Cl monomer", "note": "Its own record lists a doubt.", "r²SCAN+rVV10": -2.05, "HSE06-D3(BJ)": -2.11, "rev-vdW-DF2": -1.84, "RPBE": -0.65}, {"member": "Al₂Cl₆", "note": "Its own record lists a doubt. Its path starts with a bond already parted, so its barrier may be only a later part's. Its largest rise ends at a product far above its lowest.", "r²SCAN+rVV10": -3.31, "HSE06-D3(BJ)": -3.59, "rev-vdW-DF2": -3.12, "RPBE": -1.31}], "agreement": {"margin": 0.03, "all methods but RPBE": {"on_each_member's_sign": {"agree": 2, "disagree": 0}, "on_each_pair's_order": {"agree": 1, "disagree": 0}}, "all methods": {"on_each_member's_sign": {"agree": 2, "disagree": 0}, "on_each_pair's_order": {"agree": 1, "disagree": 0}}, "HSE06-D3(BJ) against r²SCAN+rVV10": {"on_each_member's_sign": {"agree": 2, "disagree": 0}, "on_each_pair's_order": {"agree": 1, "disagree": 0}, "mean_difference": -0.17, "mean_absolute_difference_as_percent_of_the_mean_size": 6.3, "mean_absolute_difference_in_changes_between_members_as_percent_of_their_mean_size": 17.5}, "rev-vdW-DF2 against r²SCAN+rVV10": {"on_each_member's_sign": {"agree": 2, "disagree": 0}, "on_each_pair's_order": {"agree": 1, "disagree": 0}, "mean_difference": 0.2, "mean_absolute_difference_as_percent_of_the_mean_size": 7.5, "mean_absolute_difference_in_changes_between_members_as_percent_of_their_mean_size": 1.6}, "RPBE against r²SCAN+rVV10": {"on_each_member's_sign": {"agree": 2, "disagree": 0}, "on_each_pair's_order": {"agree": 1, "disagree": 0}, "mean_difference": 1.7, "mean_absolute_difference_as_percent_of_the_mean_size": 63.4, "mean_absolute_difference_in_changes_between_members_as_percent_of_their_mean_size": 47.6}}}, {"quantity": "the reaction energy, in eV", "methods_and_checks": ["Plane-wave PAW DFT on slabs in VASP 6.6.1, with no zero-point terms. A learned potential proposed the structures, r²SCAN+rVV10 converged them, and any other method is a single point on those. This sort of step missed our check against measurements. Against 4 measured apparent activation energies, of silanes with silica's OH and of water with Al–CH₃, with zero-point terms added, r²SCAN+rVV10 was off by 0.27 eV on average (31% of their mean size), and too low in 2. On the same structures the error was 0.26 eV (30%) in HSE06-D3(BJ), 0.28 eV (33%) in rev-vdW-DF2, 0.48 eV (56%) in RPBE. Of 5 differences over 0.3 eV between those cases, r²SCAN+rVV10 had the right sign in 3, and was off by 0.45 eV (55%) on average. One reference was measured in supercritical CO₂, and one is our slope through two measured rates. No barrier of a metal precursor, or on a nitride, was checked. As a rough test of energies, one molecule's ligand exchanges in r²SCAN+rVV10 released this share of a whole cycle's measured heat, which includes the film's condensation: 72% for Al₂O₃. These checks, and any counts of repeated searches, are from calculations in our DFT code, another code. On our DFT code's structures for 81 cases, VASP's barriers and energies differed from that code's by a mean 0.016 eV in r²SCAN+rVV10 (1.4% of their mean size), by 0.009 eV or less in HSE06-D3(BJ) and RPBE (under 1%), and by 0.031 eV in rev-vdW-DF2 (3%). In the 38 quickest of 64 cases that were repeated whole, r²SCAN+rVV10's values differed by a median 0.013 eV (1%). But three of those searches ended with another path or site, and had values up to fourfold, or 1.5 eV, apart. RPBE has no dispersion term, so can put a state that dispersion binds, as it does a large adsorbed molecule, far too high. The methods' agreement is therefore also counted without it."], "members": [{"member": "AlMe₂Cl monomer", "note": "Its own record lists a doubt.", "r²SCAN+rVV10": -0.75, "HSE06-D3(BJ)": -0.84, "rev-vdW-DF2": -0.64, "RPBE": 0.11}, {"member": "Al₂Cl₆", "note": "Its own record lists a doubt. In RPBE another of its products lies lower. Its path starts with a bond already parted, so its barrier may be only a later part's. Its largest rise ends at a product far above its lowest.", "r²SCAN+rVV10": -2.67, "HSE06-D3(BJ)": -2.98, "rev-vdW-DF2": -2.51, "RPBE": -0.69}], "agreement": {"margin": 0.03, "all methods but RPBE": {"on_each_member's_sign": {"agree": 2, "disagree": 0}, "on_each_pair's_order": {"agree": 1, "disagree": 0}}, "all methods": {"on_each_member's_sign": {"agree": 1, "disagree": 1}, "on_each_pair's_order": {"agree": 1, "disagree": 0}}, "HSE06-D3(BJ) against r²SCAN+rVV10": {"on_each_member's_sign": {"agree": 2, "disagree": 0}, "on_each_pair's_order": {"agree": 1, "disagree": 0}, "mean_difference": -0.2, "mean_absolute_difference_as_percent_of_the_mean_size": 11.7, "mean_absolute_difference_in_changes_between_members_as_percent_of_their_mean_size": 11.5}, "rev-vdW-DF2 against r²SCAN+rVV10": {"on_each_member's_sign": {"agree": 2, "disagree": 0}, "on_each_pair's_order": {"agree": 1, "disagree": 0}, "mean_difference": 0.135, "mean_absolute_difference_as_percent_of_the_mean_size": 7.9, "mean_absolute_difference_in_changes_between_members_as_percent_of_their_mean_size": 2.6}, "RPBE against r²SCAN+rVV10": {"on_each_member's_sign": {"agree": 1, "disagree": 1}, "on_each_pair's_order": {"agree": 1, "disagree": 0}, "mean_difference": 1.42, "mean_absolute_difference_as_percent_of_the_mean_size": 83.0, "mean_absolute_difference_in_changes_between_members_as_percent_of_their_mean_size": 58.3}}}]}